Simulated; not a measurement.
{"formula": "V5S4", "space_group": "I4/m", "property": "magnetocrystalline anisotropy and orbital moments", "method": {"name": "r²SCAN with spin–orbit coupling, in the projected form, by second variation, summed by tetrahedra, without the spins' canting", "program": "dft", "known_error": "On 20 ferromagnetic metals in our tests, given their measured structures and orders, it had the measured easy direction for 16 and the anisotropy constant within a factor of two for 10, but another order can reverse its sign. r²SCAN has no unique form for spins that can tilt. On 60 random magnets with small cells, in the DFT code but with smearing, older PAW data and coarser k-meshes, the spin–orbit part in its multicollinear form, which we trust less, differed from the projected form's by a median of 21%, and had the other sign for 6."}, "notes": ["In the calculated order, spins are opposed in all of the V1–V2 pairs at 2.66 Å and in none of the V2–V2 pairs at 2.97 Å. An element's sites are numbered as they come in the structure. The real crystal's pattern can be another.", "The anisotropy is for 0 K, and includes the dipolar energy. We haven't tested the orbital moments against measurements.", "The remaining notes are on the crystal's structure and ground state.", "r²SCAN can give a metal moments that are too large, or that the real one lacks, and can choose the wrong order."], "values": {"anisotropy_constant_MJ_per_m3": -0.093, "anisotropy_energy_meV_per_magnetic_atom": -0.015, "easy_plane_at_right_angles_to": "c", "direction_is_clear_of_the_k_point_error": true, "orbital_moments_μB": {"spins along c": {"V1": -0.009, "V2": -0.011}, "spins along a": {"V1": -0.01, "V2": -0.012}}}, "structure": {"cell": {"a": 9.061, "c": 3.248}, "sites": [["V", "2a", 0, 0, 0], ["V", "8h", 0.3017, 0.3798, 0], ["S", "8h", 0.0641, 0.2697, 0]], "relaxed_in": "r²SCAN", "starting_structure": "a measured one from the Crystallography Open Database"}, "ground_state": {"method": "r²SCAN", "program": "dft", "energy_above_hull_meV_per_atom": 96, "magnetic_order": "antiferromagnetic"}, "notes_on_the_results": {"notes": ["Spin–orbit coupling is added to the collinear state by second variation. In r²SCAN the spin moments within atomic spheres are V1 ±1.31, V2 ±1.38 μB.", "The spins lie in the plane at right angles to c. Along c they cost 0.0154 meV per magnetic atom more, so K = −0.093 MJ/m³, to within about 0.003 from the k-points and how they are summed.", "In meV per magnetic atom, the energy along a less that along c is made of −0.0183 from spin–orbit coupling in second variation with smearing, −0.0005 from removing the smearing and +0.0034 from the dipolar fields between the atoms (without a sample's shape). Half the change in each element's spin–orbit energy is V −0.0185, S +0.0001. That splits what two elements cause together equally between them, and would add up to the first part if second order were exact.", "Orbital moments are means over a site's atoms, projected on orthogonalised (Löwdin) atomic orbitals, in second variation, and positive where parallel to the atom's spin.", "The dipolar part is summed over the spin density of the run without spin–orbit coupling. It leaves out each atom's field on itself, taking an atom to be all the points that lie nearest to it. With touching spheres as the atoms, it would be +0.0031 meV per magnetic atom, in place of +0.0034.", "In its projected form, r²SCAN sees the spin density only along the direction that is being tested, so a tilt of the spins away from that direction has no exchange field. Symmetry lets the spins cant when they lie along some of these directions. The projected form leaves out the energy of that canting, which can exceed the whole anisotropy, and reverse its sign.", "The finest k-mesh has 1,296 points. The directions' energies are summed on it by tetrahedra, which have no smearing but converge more slowly with the k-mesh. The density, the spin and orbital moments and the elements' shares have a Gaussian smearing of 0.1 eV. The PAW data and the cutoff, of 429 eV, are the defaults of the DFT code."]}, "run_times": {"this_property": ["r²SCAN single point (18 atoms, 162 k-points, spin-polarised): 33 s on 4 vCPUs (Intel Xeon).", "NumPy and SciPy, dipolar sum over the spin density: 12 s on 4 vCPUs (Intel Xeon).", "r²SCAN single point with force-theorem magnetic anisotropy, continued from the converged state (18 atoms, 162 k-points, 1,296-point k-mesh for the non-self-consistent bands, spin-polarised): 9.4 min on 4 vCPUs (Intel Xeon).", "Together these used 41 vCPU-minutes."]}}